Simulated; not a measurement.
{"formula": "Au2MnAl", "space_group": "P4/mmm", "property": "Mössbauer parameters", "of": {"nucleus": "197Au"}, "method": {"name": "r²SCAN", "program": "dft", "known_error": "Those of linear gold(I) were 11 to 38% too small, and those of square-planar gold(III) up to 1.9 mm/s off, most of all where the measured one is near zero. These runs use the DFT code's usual PAW data, as the ground state did."}, "notes": ["The hyperfine field rests on the calculated magnetic order, leaves out its orbital and dipolar parts, which can be as large, and isn't given as a value. It has hardly been tested at this nucleus, and may be several times off.", "Spin–orbit coupling is left out, which can move the gradients at and beside Au. In our tests it moved some heavy elements' by next to nothing, and Bi's in Bi₂Se₃ by over half.", "The gradients are those of the magnetic state, whose order, uneven filling of the orbitals or slight distortion can give a site a gradient or an asymmetry that the structure's symmetry forbids.", "The line was fitted to shifts from −1.47 to +2.45 mm/s, so one outside that range may be further off.", "The remaining notes are on the crystal's structure and ground state.", "r²SCAN can give a metal moments that are too large, or that the real one lacks, and can choose the wrong order."], "values": {"sites": {"Au": {"isomer_shift_mm_per_s": null, "quadrupole_splitting_mm_per_s": -1.09, "Vzz_1e21_V_per_m2": -9.44, "asymmetry": 0.74, "Vzz_axis": "at right angles to c", "contact_hyperfine_field_T": null}}}, "structure": {"cell": {"a": 4.33, "c": 3.438}, "sites": [["Au", "2e", 0, 0.5, 0.5], ["Mn", "1a", 0, 0, 0], ["Al", "1c", 0.5, 0.5, 0]], "relaxed_in": "r²SCAN", "starting_structure": "a calculated one from the Open Quantum Materials Database"}, "ground_state": {"method": "r²SCAN", "program": "dft", "energy_above_hull_meV_per_atom": 14, "magnetic_order": "antiferromagnetic"}, "notes_on_the_results": {"notes": ["The parameters are for atoms at rest. Velocities are for the γ ray of 77.3 keV. The splitting has the sign of eQVzz, for the ground level's tabulated quadrupole moment Q of +547 mb (Stone, IAEA, INDC(NDS)-0833, 2021).", "At Au the isomer shift comes out as +3.23 mm/s.", "At Au the calculation gives a contact hyperfine field of zero.", "By Löwdin's projections in the DFT code, Au's d orbitals hold 9.64 electrons, and dxy + dx²−y² − (dxz + dyz)/2 − dz² is −0.04, with z along the axis of Vzz. These counts move charge from anions to cations, so they compare only between sites with like neighbours, and to about 0.03 electron. A positive imbalance makes Vzz more positive, but uneven p orbitals, which aren't counted, often outweigh it.", "The isomer shift is against a source in Pt, from the density at the nucleus by a straight line that is fitted to the measured shifts of 12 sites. It misses those by nearly a fifth of their range, so the shift isn't given as a value."]}, "run_times": {"this_property": ["r²SCAN single point with electric field gradients (8 atoms, 3,000 k-points, spin-polarised): 38 s on 16 vCPUs (Intel Xeon).", "r²SCAN single point with electric field gradients on a coarser k-mesh as a check (8 atoms, 1,440 k-points, spin-polarised): 1.8 min on 4 vCPUs (Intel Xeon).", "r²SCAN single point (8 atoms, 640 k-points, spin-polarised): 61 s on 4 vCPUs (AMD EPYC).", "Together these used 21 vCPU-minutes."]}}